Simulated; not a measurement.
{"material": "rutile TiO₂ with 1 Si for Ti in 8 formula units, as a (110) film clamped to the lattice of RuO₂", "wanted": "its permittivity, soft modes and gap, as a capacitor's dielectric", "series": ["rutile TiO₂ with 1 M for Ti in 8 formula units, as a (110) film clamped to the lattice of RuO₂: M changes", "rutile TiO₂ with 1 Si for Ti in 8 formula units, as a (hkl) film clamped to the lattice of RuO₂: the film's plane changes", "rutile TiO₂ with 1 Si for Ti in 8 formula units, as a (110) film clamped to the lattice of an electrode: the electrode changes"], "method": "Plane-wave PAW DFT in VASP 6.6.1 (a patched build, r10), at 0 K and without spin, in a neutral periodic cell, Ti₇SiO₁₆. It has a cutoff of 600 eV, mostly the GW potentials, a correction for Pulay stress, and 16 k-points, moved a quarter of a step off Γ. The learned potential PET-MAD searched for distortions from 33 shaken starts, and PBEsol relaxed its lowest 3 minima and went on from the lowest. Each functional relaxed the atoms and the lattice itself, and went on downhill wherever a vibration at Γ was unstable, alone or with a strain, whose stiffness was taken from the learned potential. So only distortions with this cell's period were tried. The film is a bulk cell with no surfaces, which can stretch and shear out of its plane. Its strain is counted from the stress-free cell's lattice in the same functional, with the shear that its dopants' order gives it, and is positive in tension. The electrode gives only its lattice, which is relaxed in that functional without spin. The misfit is between the two crystals' lattices, each averaged to its ideal phase's symmetry. Force constants are by central differences: along all 69 directions in PBEsol, and along the soft and polar ones (13 in r²SCAN+rVV10 and 12 in the LDA) in the others, with PBEsol's between the rest. Optical permittivities and Born charges are by perturbation theory, which VASP doesn't have for meta-GGAs. So each permittivity that is labelled r²SCAN+rVV10 has that functional's structure and forces, but PBEsol's optical part and Born charges on that structure. For fields of 1 MV/cm, the atoms are relaxed at fixed strain under the field's forces on their zero-field Born charges, with the symmetry that the field leaves. Gaps are on a finer mesh through Γ. A hybrid's is for the r²SCAN+rVV10 structure, as PBEsol's gap there plus the hybrid's change from it on a coarse mesh. The dielectric-dependent hybrid is PBE0 with its share of exact exchange set to 1 over PBEsol's mean optical permittivity there.", "definitions": "Permittivities are relative and at fixed strain, for one domain with classical ions at 0 K, and have no part from moving walls, hopping defects or carriers. a, b and c are the conventional axes of the ideal rutile structure, as this cell deforms them. Where it shears them, values along a, b and c are along the three perpendicular directions that lie nearest to them. A mean is a third of the trace. A numerical range is for every force constant being 0.1 eV/Å² stiffer or softer, and a permittivity is given as over a value where a direction that carries a dipole is too flat to resolve. The permittivity between two fields is the change in electric displacement over the change in field, each applied to the relaxed cell. An axis's soft mode is the lowest transverse vibration that gives at least a tenth of the ions' permittivity along it, or else the one that gives most. Where several give about a tenth, a slight change in the forces can change which that is. Even with no strain, a film's plane can split equal vibrations, and so their share. A negative frequency is an imaginary one. A polar distortion is one that allows a polarisation which the ions on their ideal sites wouldn't, and may be only a dopant's off-centring. Shifts are from the nearest ideal sites, less the anions' mean shift. Their polarisation has no part from the electrons, and includes that of the atoms that move around a dopant or vacancy, which isn't ferroelectricity. Space groups hold within 0.012 Å, and coordinations are Hoppe's effective ones. A cell's framework is the bonds of the cations on Ti's sites, up to 1.3 times each one's mean length. The cell counts as its phase while it keeps most of the ideal framework's bonds, gains few others, and keeps roughly its shape, so it may be tilted, distorted, or rebuilt around a dopant.", "known_errors": ["Against measurements, where the first method is judged by marks that were set beforehand. In these checks alone, a cell with any polar distortion counts as having a 1/ε of 0, since none of the measured crystals is ferroelectric.", "1/ε of rutile, anatase, SnO₂ and GeO₂ at room temperature, in r²SCAN+rVV10, PBEsol and the LDA: 7 values are off by a mean 27%, 31% and 21%, or with signs −23%, −31% and −19% (mark 20%). That misses.", "1/ε of rutile, titanates and BaZrO₃ under 50 K, in r²SCAN+rVV10, PBEsol and the LDA: 6 values are off by a mean 32%, 49% and 31%, or with signs −27%, −49% and −2.7% (mark 20%). That misses.", "1/ε between undoped oxides or their axes, in r²SCAN+rVV10, PBEsol and the LDA: 20 changes are off by 23%, 24% and 26% of their mean size (mark 50%); the sign is right in 20, 20 and 20 of 20 (mark 80%). That passes. Scored again afterwards, with each polar cell's own permittivity: 20 changes are off by 24%, 26% and 26% of their mean size; the sign is right in 20, 19 and 20 of 20.", "1/ε with doping or alloying, in rutile, perovskites and MgO, where Al in rutile has only a sign, in r²SCAN+rVV10, PBEsol and the LDA: 7 changes are off by 132%, 122% and 136% of their mean size (mark 50%); the sign is right in 8, 5 and 7 of 10 (mark 80%). That misses. Scored again afterwards, with each polar cell's own permittivity: 7 changes are off by 62%, 72% and 63% of their mean size; the sign is right in 8, 6 and 7 of 10.", "Anatase's soft mode under strain, with no measurement on strained rutile, in r²SCAN+rVV10, PBEsol and the LDA: 3 changes are off by 113%, 121% and 62% of their mean size (mark 50%); the sign is right in 3, 3 and 3 of 3 (mark 100%). That misses.", "SrTiO₃'s permittivity between ±1 MV/cm at room temperature, from a fit that is probably extrapolated, and which of two directions in rutile a field lowers more, in r²SCAN+rVV10, PBEsol and the LDA: 1 value is off by 39%, 54% and 17%, or with signs 39%, 54% and 17% (mark 30%); the sign is right in 1, 1 and 1 of 1 (mark 100%). That misses.", "Undoped oxides' soft modes at room temperature, in r²SCAN+rVV10, PBEsol and the LDA: 11 values are off by a mean 17%, 27% and 15%, or with signs −14%, −27% and −9% (mark 15%). That misses.", "Lattice constants from rutile to RuO₂, IrO₂ and SnO₂, in r²SCAN+rVV10, PBEsol and the LDA: 6 changes are off by 10%, 17% and 16% of their mean size (mark 20%); the sign is right in 6, 6 and 6 of 6 (mark 100%). That passes.", "Undoped oxides' lattice constants at room temperature, in r²SCAN+rVV10, PBEsol and the LDA: 12 values are off by a mean 0.2%, 0.3% and 1.2%, or with signs −0.2%, −0.3% and −1.2% (mark 0.5%). That passes.", "Undoped oxides' optical permittivity, which for the first method is PBEsol's on its structure, in r²SCAN+rVV10, PBEsol and the LDA: 7 values are off by a mean 15%, 16% and 15%, or with signs 15%, 16% and 15% (mark 10%). That misses.", "Undoped oxides' gaps, mostly optical ones, in HSE06, the dielectric-dependent hybrid, r²SCAN+rVV10, PBEsol and the LDA: 18 values are off by a mean 8%, 6%, 29%, 42% and 40%, or with signs −2.6%, 3.0%, −29%, −42% and −40% (mark 10%); 11 changes are off by 38%, 20%, 38%, 48% and 43% of their mean size (mark 50%); the sign is right in 10, 11, 10, 9 and 10 of 11 (mark 80%). That passes.", "Undoped rutile TiO₂ is much too soft here. Its permittivity in r²SCAN+rVV10 is about 270 along a and 440 along c, against a measured 90 and 167 at room temperature, and 115 and 251 at 4 K (Samara and Peercy). So it probably turns polar too readily with strain or dopants. In PBEsol even the stress-free crystal distorts, by its vibration at (½, ½, ¼), which the real one doesn't.", "A ferroelectric cell's permittivity is that of one frozen domain. So a dopant or strain that makes it more polar can lower it here, and yet raise it at room temperature, by bringing the Curie point nearer. No such permittivity has a check against measurements.", "A finer k-mesh moved a soft mode's force constant by up to 0.1 eV/Å² in rutile, anatase and SrTiO₃, which is about 3% of a permittivity of 100, and 30% of one of 1,000. Equivalent axes can differ by as much. Four cases were repeated whole on finer meshes, which moved their gaps by under 1%.", "In the first 63 repeats in Quantum ESPRESSO, with other potentials, PBEsol's 1/ε differed by a median 3%. Soft crystals differed more: KTaO₃'s permittivity was about 330 here and 2,500 there, and BaO's 109 and 75.", "A doped cell is one arrangement, and not an average over them. So the arrangement, and the cell's shape, can decide the sign of a change, and of a trend with the share.", "The learned potential slightly favours polar forms. Of the first 135 cells that were searched again from another seed, two ended lower, by 1 and 4 meV per formula unit. "], "doubts": ["Some of these results are doubtful; see the notes after them."], "static_permittivity_normal_to_the_film": {"r²SCAN+rVV10": 119, "PBEsol": 96.2, "LDA": 108}, "static_permittivity_along_a_b_c": {"r²SCAN+rVV10": [153, 119, 312], "PBEsol": [151, 111, 252], "LDA": [158, 121, 242]}, "mean_static_permittivity": {"r²SCAN+rVV10": 195, "PBEsol": 171, "LDA": 174}, "principal_static_permittivities": {"r²SCAN+rVV10": [107, 158, 318], "PBEsol": [81.1, 167, 266], "LDA": [95.5, 171, 255]}, "optical_permittivity_along_a_b_c": {"PBEsol on the r²SCAN+rVV10 structure": [7.03, 7.01, 7.84], "PBEsol": [6.89, 6.88, 7.73], "LDA": [7.06, 7.05, 7.86]}, "normal to the film": {"static_permittivity's_numerical_range": {"r²SCAN+rVV10": [104, 161], "PBEsol": [86.3, "no upper bound"], "LDA": [96.3, "no upper bound"]}, "permittivity_between_fields_of_±1_MV_per_cm": {"r²SCAN+rVV10": 124, "PBEsol": 132, "LDA": 117}, "polarisation_gained_in_each_field_uC_per_cm2": {"r²SCAN+rVV10": [7.52, 14.22], "PBEsol": [6.54, 16.58], "LDA": [7.11, 13.35]}, "energy_stored_in_each_field_J_per_cm3": {"r²SCAN+rVV10": [3.35, 6.17], "PBEsol": [3.03, 7.25], "LDA": [3.32, 6.13]}}, "soft_mode_along_a_b_c_per_cm": {"r²SCAN+rVV10": [30, 66, 30], "PBEsol": [27, 72, 27], "LDA": [22, 65, 22]}, "its_share_of_the_ions'_permittivity": {"r²SCAN+rVV10": [0.21, 0.15, 0.21], "PBEsol": [0.29, 0.23, 0.12], "LDA": [0.29, 0.18, 0.1]}, "the_cell's_lowest_and_highest_optical_vibration_per_cm": {"PBEsol": [27, 813]}, "gap_eV": {"r²SCAN+rVV10": 2.17, "PBEsol": 1.84, "LDA": 1.79, "HSE06": 3.36, "dielectric-dependent hybrid": 3.04}, "dielectric-dependent_hybrid's_share_of_exact_exchange": 0.137, "space_group": {"r²SCAN+rVV10": "P1, with a polar distortion", "PBEsol": "P1, with a polar distortion", "LDA": "P1, with a polar distortion"}, "a_b_c_A": {"r²SCAN+rVV10": [4.459, 4.457, 3.106], "PBEsol": [4.463, 4.461, 3.094], "LDA": [4.424, 4.423, 3.077]}, "angles_deg": {"r²SCAN+rVV10": [89.8, 89.8, 90.0], "PBEsol": [89.8, 89.8, 89.8], "LDA": [89.8, 89.8, 90.1]}, "volume_per_formula_unit_A3": {"r²SCAN+rVV10": 30.86, "PBEsol": 30.8, "LDA": 30.11}, "mean_polar_shift_of_Ti_along_a_b_c_A": {"r²SCAN+rVV10": [0.007, 0.01, -0.067], "PBEsol": [0.01, 0.015, -0.073], "LDA": [0.007, 0.009, -0.066]}, "polarisation_of_the_ions'_shifts_by_formal_charges_uC_per_cm2": {"r²SCAN+rVV10": 12.6, "PBEsol": 13.9, "LDA": 12.8}, "as_a_film": {"normal_along_a_b_c": [0.71, 0.71, 0.0], "electrode's_a_c_A": {"r²SCAN+rVV10": [4.466, 3.106], "PBEsol": [4.466, 3.094], "LDA": [4.43, 3.077]}, "strain_of_a_c_that_sets_the_plane_percent": {"r²SCAN+rVV10": [-1.61, 6.33], "PBEsol": [-1.86, 6.19], "LDA": [-1.69, 6.31]}, "mean_stress_in_the_plane_GPa": {"r²SCAN+rVV10": 11.3, "PBEsol": 9.4, "LDA": 11.2}, "energy_over_the_stress-free_cell_meV_per_formula_unit": {"r²SCAN+rVV10": 131.1, "PBEsol": 115.4, "LDA": 126.7}}, "what_explains_them_in_r²SCAN+rVV10": {"by_element": {"Ti": {"mean_bond_A": 1.957, "shortest_bond_A": 1.833, "coordination": 5.6, "largest_shift_A": 0.2, "mean_PBEsol_born_charge_along_a_b_c_e": [6.04, 6.02, 6.79]}, "Si": {"mean_bond_A": 1.829, "shortest_bond_A": 1.798, "coordination": 6.0, "largest_shift_A": 0.01, "mean_PBEsol_born_charge_along_a_b_c_e": [4.85, 4.9, 5.32]}, "O": {"largest_shift_A": 0.2, "mean_PBEsol_born_charge_along_a_b_c_e": [-2.95, -2.94, -3.3]}}, "framework's_bonds": {"ideal": 48, "lost": 0, "new": 0}, "valence_edge": {"over_the_mean_potential_at_the_oxygen_cores_eV": 122.87, "elements'_shares": {"O": 1.0}}, "conduction_edge": {"over_the_mean_potential_at_the_oxygen_cores_eV": 125.04, "elements'_shares": {"Ti": 0.93, "O": 0.06}}}, "changes": {"from": "rutile TiO₂ with 1 Si for Ti in 8 formula units, as a (110) film at 0% biaxial strain", "1000 over the static permittivity normal to the film": {"r²SCAN+rVV10": -4.4, "PBEsol": -2.6, "LDA": -3.7, "methods_agree_on_the_sign": "yes"}, "1000 over the mean static permittivity": {"r²SCAN+rVV10": -5.3, "PBEsol": -3.4, "LDA": -4.8, "methods_agree_on_the_sign": "yes"}, "the permittivity between fields of ±1 MV/cm normal to the film": {"r²SCAN+rVV10": 43.7, "PBEsol": 55.3, "LDA": 35.7, "methods_agree_on_the_sign": "yes"}, "the gap, in eV": {"r²SCAN+rVV10": -0.05, "PBEsol": -0.02, "LDA": -0.02, "HSE06": -0.07, "dielectric-dependent hybrid": -0.1, "methods_agree_on_the_sign": "too close to tell"}}, "r²SCAN+rVV10_structure": {"cell_A": [[4.46, 4.456, 0.022], [4.458, -4.458, 0.0], [-4.463, -0.004, -6.223]], "fractional_positions": {"Ti": "0.3403 0.8767 0.7443; 0.9066 0.3759 0.7568; 0.2724 0.2669 0.5116; 0.6347 0.1217 0.2496; 0.9992 0.0037 0.0190; 0.7353 0.7526 0.5066; 0.5225 0.5024 0.0152", "Si": "0.1233 0.6240 0.2484", "O": "0.3757 0.1823 0.7504; 0.3767 0.5721 0.7502; 0.0503 0.7383 0.4757; 0.4212 0.7331 0.4658; 0.1222 0.3300 0.2474; 0.1201 0.9136 0.2437; 0.1968 0.5088 0.0204; 0.8697 0.0676 0.7427; 0.8707 0.6764 0.7456; 0.5554 0.2489 0.4974; 0.9475 0.2504 0.5009; 0.6244 0.4264 0.2482; 0.2973 0.9975 0.9923; 0.6882 0.9980 0.9936; 0.6234 0.8206 0.2468; 0.8258 0.5121 0.0273"}}, "notes_on_the_results": {"doubts": ["In r²SCAN+rVV10, PBEsol and the LDA a vibration that carries a dipole is so soft that the static permittivity normal to the film is uncertain by more than 20%.", "The dopants have one of several orientations to the film, the same at every strain. In the stress-free cell, PBEsol's permittivity is 77.4 normal to this plane, and 77.4 to 101 over the planes that are equivalent without dopants or distortions.", "In r²SCAN+rVV10, PBEsol and the LDA a field of 1 MV/cm seems to switch the cell to another polarisation or form, which may even lie slightly lower, so the permittivity between the fields includes that jump, and may not be reversible.", "In r²SCAN+rVV10, PBEsol and the LDA the cell is polar, so its permittivity may be a frozen ferroelectric's, and far from that at room temperature."]}, "run_times": ["a search with the learned potential PET-MAD, 3 runs (12 to 24 atoms): 31 to 176 s each on 16 vCPUs (AMD EPYC, Intel Xeon).", "PBEsol relaxation in VASP, 8 runs (12 to 24 atoms): 188 to 534 s each on 16 vCPUs (AMD EPYC, Intel Xeon).", "PBEsol forces on displaced atoms in VASP, 16 runs (24 atoms): 485 to 1,151 s each on 16 vCPUs (AMD EPYC, Intel Xeon).", "r²SCAN+rVV10 relaxation in VASP, 3 runs (12 to 24 atoms): 950 to 1,015 s each on 16 vCPUs (AMD EPYC).", "PBEsol permittivity and Born charges by perturbation theory in VASP, 3 runs (24 atoms): 940 to 1,327 s each on 16 vCPUs (AMD EPYC).", "r²SCAN+rVV10 forces on displaced atoms in VASP, 13 runs (24 atoms): 688 to 1,315 s each on 16 vCPUs (AMD EPYC, Intel Xeon).", "r²SCAN+rVV10 relaxation under constant forces in VASP, 7 runs (24 atoms): 1,056 to 1,925 s each on 16 vCPUs (AMD EPYC, Intel Xeon).", "r²SCAN+rVV10 levels on a fine mesh in VASP (24 atoms): 445 s on 16 vCPUs (Intel Xeon).", "PBEsol relaxation under constant forces in VASP, 2 runs (24 atoms): 530 to 998 s each on 16 vCPUs (AMD EPYC, Intel Xeon).", "PBEsol levels on a fine mesh in VASP, 3 runs (24 atoms): 146 to 239 s each on 16 vCPUs (AMD EPYC, Intel Xeon).", "LDA relaxation in VASP, 3 runs (12 to 24 atoms): 269 to 507 s each on 16 vCPUs (AMD EPYC, Intel Xeon).", "LDA forces on displaced atoms in VASP, 6 runs (24 atoms): 231 to 962 s each on 16 vCPUs (AMD EPYC, Intel Xeon).", "LDA permittivity and Born charges by perturbation theory in VASP (24 atoms): 1,042 s on 16 vCPUs (AMD EPYC).", "LDA relaxation under constant forces in VASP, 2 runs (24 atoms): 634 to 644 s each on 16 vCPUs (AMD EPYC).", "LDA levels on a fine mesh in VASP (24 atoms): 230 s on 16 vCPUs (AMD EPYC).", "HSE06 single point in VASP, 2 runs (24 atoms): 583 to 716 s each on 32 vCPUs (AMD EPYC).", "dielectric-dependent hybrid single point in VASP (24 atoms): 478 s on 32 vCPUs (AMD EPYC)."]}